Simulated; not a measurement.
{"title": "On bare anatase TiO₂(101), Ga(CH₃)₃ converts the oxide: one Ti atom leaves with CH₃ ligands, and the rest of the reagent stays", "sort": "conversion", "process": "A model of a step in thermal atomic layer etching. Materials and reagents are varied systematically, so this pair needn't be a known or workable etch.", "surface": "bare anatase TiO₂(101). The reacting atom is one of the top Ti atoms, chosen for its low coordination. It starts with 5 O as neighbours.", "notation": "Each energy is that of its equation's right side less the left, so it's negative where energy is released. What isn't in square brackets is a gas.", "series": [{"series": "On oxides, Ga(CH₃)₃ converts the oxide: a metal atom leaves with CH₃ ligands, and the rest of the reagent stays", "what_changes": "the surface", "here": "bare anatase TiO₂(101)"}, {"series": "On bare anatase TiO₂(101), a reagent converts the oxide: one Ti atom leaves with CH₃ ligands, and the rest of the reagent stays", "what_changes": "the reagent", "here": "Ga(CH₃)₃"}, {"series": "On bare anatase TiO₂(101), M(CH₃)₃ converts the oxide: one Ti atom leaves with CH₃ ligands, and the rest of the reagent stays", "what_changes": "the central atom M", "here": "Ga"}], "method": {"slab": "The slab was cut from the bulk crystal, with 4 corrugated layers, of which the lowest is held. Its back is bare and relaxed. For this record DFT relaxed all but the 48 held atoms of the slab's 192 (Ti₆₄O₁₂₈), in a periodic cell of 12.73 by 12.73 Å at 107° (1.55 nm²) that is 32.5 Å high.", "dft": "Plane-wave PAW DFT in our DFT code, with a cutoff of 570 eV (around which the plane waves fade out), the Γ point alone, Gaussian smearing of 0.02 eV and a dipole correction. Each gas is one molecule in a box, at the same cutoff. Structures were converged on r²SCAN+rVV10's own forces, to 0.03 eV/Å unless a doubt says otherwise, by our optimiser, in which a learned potential only chooses the next point. Each energy is then a single point with a search for lower electronic states, magnetic ones included. The values in HSE06-D3(BJ), rev-vdW-DF2, RPBE and ωB97M-V are such single points on r²SCAN+rVV10's structures, and not those methods' own minima or saddles. RPBE has no dispersion term, so can put a state that dispersion binds, as it does a large adsorbed molecule, far too high. The values on a finer k-mesh are single points on the same structures.", "search": "Each changed surface was searched with the potential PET-MAD-S 1.6, learned from r²SCAN without spin, with D3(BJ) added, in 480 relaxations from random starts, short hot dynamics, ligands placed anew and hops of anions. Only forms in which every ligand is whole and bonded to some metal atom or the new centre, and no other metal atom has moved by over 1.6 Å, were counted. Those counts include a deeper search, from new starts and with more moves of anions, for the surface with 2 Ga in place of its Ti atom, and 2 CH₃ adsorbed. Molecules' shapes and spins were searched with the learned potential OrbMol-v2. DFT relaxed the lowest one or few of each, and its own lowest is given. A lower form may exist."}, "known_errors": ["This sort of step hasn't been checked against measurements on surfaces.", "A search with twice the effort and another seed led DFT to a form of one of the changed surfaces over 0.1 eV lower in 11 of 46 repeated cases (by up to 1.33 eV). Those repeats were made without any deeper search. On halides, slabs with 1.5 to 2.1 times the atoms changed 12 cases' energies by 0.076 eV on average (2.1% of their mean size), and by at most 0.22. VASP, on the same structures and where it found the same total moments, changed 26 cases' energies by 0.035 eV on average (1.3% of their mean size), and by at most 0.18. A finer k-mesh changed 24 cases' energies by 0.007 eV on average (0.2% of their mean size), and by at most 0.08.", "With two or more ligands on the atom, one search alone can miss a far lower form. ", "Molecules and crystals passed our check of the changes between like cases, against measured or tabulated enthalpies, which include the vibrations that these energies lack. r²SCAN+rVV10's mean errors, with their shares of the enthalpies' mean size, were 0.17 eV (5%) for 19 sublimations of halides, 0.10 eV (9%) for 13 gaseous dimers and adducts, 0.31 eV (33%) for 9 gas reactions that each exchange two to four F for Cl (half of it from InF₃ alone) and 0.33 eV (35%) for 4 reactions that form gaseous acetylacetonates. In the first two groups its values mostly lie above the enthalpies. On r²SCAN+rVV10's structures the four shares were 4, 8, 50 and 52% in HSE06-D3(BJ); 11, 10, 39 and 46% in rev-vdW-DF2; 43, 42, 41 and 53% in RPBE; 4, 5, 35 and 24% in ωB97M-V.", "Energies are electronic ones, extrapolated to no smearing, with no zero-point, thermal or entropy terms and no spin–orbit coupling. They hold for this slab and coverage, and the slab's size wasn't varied for this case.", "These are differences between minima. No barrier was calculated, nor any decomposition of the ligands, and each gas is the one written molecule, though some would condense or form larger ones.", "A conversion counts from the free reagent and the bare surface, so it includes the binding of all that stays. The merely adsorbed reagent may lie far lower, so a negative value doesn't show that the oxide is etched."], "values": [{"quantity": "energy of the conversion", "definition": "[the starting surface] + 2 Ga(CH₃)₃ → [the surface with 2 Ga in place of its Ti atom, and 2 CH₃ adsorbed] + Ti(CH₃)₄", "eV": {"r²SCAN+rVV10": 2.02, "HSE06-D3(BJ)": 2.08, "rev-vdW-DF2": 2.53, "RPBE": 3.47, "ωB97M-V": 1.98, "r²SCAN+rVV10 on a finer k-mesh": 2.01}, "agreement": "The 4 methods with dispersion agree on the sign, and span 0.55 eV, or 27% of r²SCAN+rVV10's value. RPBE, without dispersion, has the same sign as r²SCAN+rVV10."}], "notes": ["In the search for the surface with 2 Ga in place of its Ti atom, and 2 CH₃ adsorbed, the learned potential met a form 0.24 eV below its own lowest, in which a ligand broke up or bonded to another atom than a metal's, and which DFT didn't calculate. That form was passed over, so the state may be metastable."], "states": {"about": "All of these are r²SCAN+rVV10's, unless a key names another method. An atom's number is its place in the cell, and a bonded neighbour is any atom within about 1.3 times the sum of the covalent radii. A slab's gap and edges are those of the whole thin slab at its k-points, surface states and underside included, so they aren't the material's own. Where a molecule has no bound empty level, its LUMO is a state of its box. The dipole is the whole cell's, and is positive where its positive end is on top. Numbers differ from state to state. Positions are those of the reacting atom, its ligands and their bonded neighbours, or of the atoms around a vacancy, with the vacuum along +z.", "each": [{"state": "the starting surface", "formula": "Ti₆₄O₁₂₈", "bonded_neighbours_Å": {"Ti181": "O149 1.77, O189 1.82, O173 1.97, O175 1.97, O164 2.03"}, "bonds_that_tie_it_to_the_surface_Å": {"Ti181": [1.77, 1.82, 1.97, 1.97, 2.03]}, "bader_charges_e": {"Ti181": 2.29}, "gap_eV": {"r²SCAN+rVV10": 2.84, "HSE06-D3(BJ)": 3.98}, "band_edges_from_the_vacuum_eV": {"r²SCAN+rVV10": {"highest_filled": -7.83, "lowest_empty": -4.99}, "HSE06-D3(BJ)": {"highest_filled": -8.55, "lowest_empty": -4.58}}, "dipole_e_Å": 0.01, "positions_Å": "O149 4.03 8.75 16.42; O164 6.37 7.03 17.39; O173 4.08 6.37 18.14; O175 6.32 9.41 18.14; Ti181 4.79 8.19 17.92; O189 3.51 9.14 18.80"}, {"state": "Ga(CH₃)₃", "formula": "GaC₃H₉", "bonded_neighbours_Å": {"Ga1": "C2 1.96, C10 1.96, C6 1.96"}, "bader_charges_e": {"Ga1": 1.31, "C10": -0.41}}, {"state": "the surface with 2 Ga in place of its Ti atom, and 2 CH₃ adsorbed", "formula": "Ga₂Ti₆₃C₂H₆O₁₂₈", "other_starts_relaxed_by_dft_lie_higher_by_eV": [0.0, 0.23, 0.35, 0.55], "bonded_neighbours_Å": {"Ga192": "O149 1.86, O188 1.91, O164 1.93, O173 1.96, O175 1.98", "Ga193": "C198 1.95, C194 1.97, O188 1.97, O190 2.05"}, "bonds_that_tie_it_to_the_surface_Å": {"Ga192": [1.86, 1.91, 1.93, 1.96, 1.98], "Ga193": [1.97, 2.05]}, "ligands'_bonds_to_metal_atoms_Å": ["CH₃: C194–Ga193 1.97", "CH₃: C198–Ga193 1.95"], "bader_charges_e": {"Ga192": 2.02, "Ga193": 1.55, "C194": -0.45, "C198": -0.41, "sum over the ligands": -0.83}, "gap_eV": {"r²SCAN+rVV10": 2.2, "HSE06-D3(BJ)": 3.16}, "band_edges_from_the_vacuum_eV": {"r²SCAN+rVV10": {"highest_filled": -6.95, "lowest_empty": -4.74}, "HSE06-D3(BJ)": {"highest_filled": -7.51, "lowest_empty": -4.35}}, "dipole_e_Å": 0.21, "positions_Å": "O149 3.90 8.74 16.40; O164 6.34 7.05 17.41; O173 4.07 6.37 18.17; O175 6.35 9.43 18.05; O188 3.67 9.37 18.81; O190 5.56 11.94 18.80; Ga192 4.84 8.16 17.91; Ga193 4.42 10.73 20.01; C194 2.96 11.90 20.61; H195 1.97 11.58 20.25; H196 2.90 11.84 21.69; H197 3.13 12.95 20.36; C198 5.72 9.86 21.18; H199 6.42 9.21 20.64; H200 6.29 10.61 21.72; H201 5.19 9.25 21.91"}, {"state": "Ti(CH₃)₄", "formula": "TiC₄H₁₂", "bonded_neighbours_Å": {"Ti1": "C2 2.07, C10 2.07, C14 2.07, C6 2.07"}, "bader_charges_e": {"Ti1": 1.93, "C2": -0.47, "C6": -0.47, "C10": -0.48, "C14": -0.47}, "homo_lumo_gap_eV": {"r²SCAN+rVV10": 4.02, "HSE06-D3(BJ)": 5.35}, "positions_Å": "Ti1 8.28 8.24 8.99; C2 7.58 7.26 10.67; H3 8.01 7.71 11.57; H4 6.49 7.34 10.73; H5 7.85 6.20 10.63; C6 7.21 7.62 7.33; H7 6.17 7.99 7.39; H8 7.66 8.01 6.42; H9 7.19 6.53 7.28; C10 10.28 7.80 8.72; H11 10.83 7.95 9.65; H12 10.41 6.76 8.40; H13 10.71 8.46 7.95; C14 8.05 10.28 9.23; H15 7.03 10.52 9.55; H16 8.74 10.66 10.00; H17 8.25 10.80 8.29"}]}, "run_times": ["r²SCAN+rVV10 relaxation in our DFT code, with the learned potential PET-MAD choosing the steps, 6 runs (192 to 201 atoms): 96 to 440 s each on 16 vCPUs (AMD EPYC, Intel Xeon).", "r²SCAN+rVV10 single point in our DFT code, with a search for lower electronic states, 7 runs (192 to 201 atoms): 232 to 3,546 s each on 16 vCPUs (AMD EPYC, Intel Xeon).", "search for low forms with the learned potential PET-MAD and D3(BJ), 4 runs (195 to 201 atoms): 3,046 to 7,698 s each on 16 vCPUs (AMD EPYC, Intel Xeon).", "search for low forms with the learned potential PET-MAD and D3(BJ) (192 atoms): 4,160 s on 32 vCPUs (AMD EPYC).", "rev-vdW-DF2 single point in our DFT code, with a search for lower electronic states, 2 runs (192 to 201 atoms): 139 to 201 s each on 16 vCPUs (AMD EPYC).", "RPBE single point in our DFT code, with a search for lower electronic states, 2 runs (192 to 201 atoms): 104 to 111 s each on 16 vCPUs (Intel Xeon).", "HSE06-D3(BJ) single point in our DFT code, with a search for lower electronic states (192 atoms): 30 s on one H200.", "ωB97M-V single point in our DFT code, with a search for lower electronic states (192 atoms): 55 s on one H200.", "a run of our DFT code that needed more memory, 2 runs (192 to 201 atoms): 1,193 to 1,628 s each on 16 vCPUs (Intel Xeon, Intel Xeon 6975P-C).", "r²SCAN+rVV10 single point in our DFT code, with a search for lower electronic states (192 atoms): 437 s on 32 vCPUs (Intel Xeon).", "search for a molecule's low forms with the learned potential OrbMol-v2, 2 runs (13 to 17 atoms): 24 to 36 s each on 8 vCPUs (AMD EPYC, Intel Xeon).", "r²SCAN+rVV10 relaxation of a molecule in our DFT code, with the learned potential OrbMol-v2 choosing the steps, 2 runs (13 to 17 atoms): 18 to 25 s each on 16 vCPUs (AMD EPYC).", "r²SCAN+rVV10 single point of a molecule in our DFT code, with a search for lower electronic states, 4 runs (13 to 17 atoms): 48 to 385 s each on 8 vCPUs (AMD EPYC, Intel Xeon).", "rev-vdW-DF2 single point of a molecule in our DFT code, with a search for lower electronic states, 2 runs (13 to 17 atoms): 28 to 35 s each on 8 vCPUs (AMD EPYC).", "RPBE single point of a molecule in our DFT code, with a search for lower electronic states, 2 runs (13 to 17 atoms): 14 to 19 s each on 8 vCPUs (AMD EPYC).", "HSE06-D3(BJ) single point of a molecule in our DFT code, with a search for lower electronic states, 2 runs (13 to 17 atoms): 9 to 14 s each on one H200.", "ωB97M-V single point of a molecule in our DFT code, with a search for lower electronic states, 2 runs (13 to 17 atoms): 15 to 19 s each on one H200.", "HSE06-D3(BJ) single point in our DFT code, with a search for lower electronic states (201 atoms): 2,046 s on 16 vCPUs (AMD EPYC 9755).", "ωB97M-V single point in our DFT code, with a search for lower electronic states (201 atoms): 82 s on one H100."]}